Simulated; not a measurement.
{"formula": "Mg5Au4Zn2", "space_group": "C2/m", "property": "optical response and colour of a metal", "method": {"name": "r²SCAN", "program": "dft", "known_error": "In our tests on 21 metals, its reflectance near 633 nm missed the measured one by 4 percentage points in the median, but by 19 to 28 in copper, TiN and AuAl₂, and in an earlier test by 38 in VN."}, "notes": ["The spectrum is that of independent particles, without local fields or spin–orbit coupling. The free electrons' damping isn't calculated, but taken as 0.1 eV. The transitions between bands are smeared by 0.1 eV, and their lifetimes, which would smooth peaks and dips, are left out.", "A reflectance is a flat surface's at normal incidence, and the colour is that of its mirror reflection in daylight. They and ε are means over polarisations. The film is free-standing and has that mean ε, and the sunlight is AM1.5G. The sphere is far smaller than the wavelength, and a value for a range is a mean over photon energy. The dip is the lowest clear local minimum from 390 to 750 nm, and its place is only rough.", "r²SCAN puts the filled d bands of Au too high, so any transitions from them begin too low, in a true metal by some tenths of an eV.", "The lowest plasmon is taken as the first energy at which ε₁ rises through zero with an ε₂ under 2, or under 5 if that zero is sharp. The strongest peak of energy loss can lie far higher. Over 8 eV ε₁ often grazes zero, so the plasmon can be many eV wide, and another zero could have counted. Its energy hasn't been tested against measurement."], "values": {"unscreened_plasma_energy_of_free_electrons_eV": 6.31, "least_unscreened_plasma_energy_over_polarisations_eV": 5.55, "polarisation_of_plasmon_and_onset": "in the direction in which the crystal conducts best", "lowest_plasmon_eV": 10.83, "interband_onset_eV": null, "reflectance_percent": {"450 nm": 73, "550 nm": 71, "633 nm": 70, "650 nm": 70}, "permittivity_at_633_nm": {"ε1": -15, "ε2": 20}, "dip_in_reflectance": {"wavelength_nm": 630, "reflectance_percent": 70}, "interband_ε2": {"0.5 eV": 84, "0.75 eV": 65, "1 eV": 48, "1.25 eV": 36, "1.5 eV": 27, "2 eV": 20, "3 eV": 9.2, "5 eV": 2.9}, "plasmonic_quality_−ε1/ε2_at_633_nm": 0.75, "colour_CIELAB": {"L*": 87, "a*": 0, "b*": -2, "C*": 2}, "sunlight_absorbed_by_an_opaque_piece_percent": 24, "daylight_through_a_10_nm_film_percent": 20, "width_of_hyperbolic_range_eV": 0.0, "absorption_of_a_small_sphere_in_water_um2_per_um3": {"400 to 700 nm": 12, "700 to 1350 nm": 3.0}, "mean_interband_ε2_from_800_to_2500_nm": 49}, "structure": {"cell": {"a": 10.29, "b": 4.756, "c": 7.846, "beta": 90.65}, "sites": [["Mg", "2a", 0, 0, 0], ["Mg", "4i", 0.2958, 0, 0.0929], ["Mg", "4i", 0.3527, 0, 0.4652], ["Au", "4i", 0.1704, 0, 0.7245], ["Au", "4i", 0.4466, 0, 0.8025], ["Zn", "4i", 0.0763, 0, 0.3625]], "relaxed_in": "r²SCAN", "starting_structure": "a calculated one from the Alexandria database"}, "ground_state": {"method": "r²SCAN", "program": "dft", "energy_above_hull_meV_per_atom": 89, "magnetic_order": "none"}, "notes_on_the_results": {"notes": ["The free electrons' plasma energy is 6.31 eV (6.8 along b, 6.5 at 27° from a and 5.6 at 28° from c). The plasmon is given for light polarised in the direction in which the crystal conducts best. With the transitions between bands, the lowest plasmon lies at 10.83 eV, where that polarisation's ε₁ rises through zero and ε₂, with the free electrons' part, is 1.4.", "For light polarised in the direction in which the crystal conducts best, the ε₂ of the transitions between bands is already over 1 at 0.3 eV, the lowest energy that is looked at, so no onset is given. A clear window, in which it stays under 1 just above the plasmon, is looked for only where the plasmon lies under 5 eV.", "At 633 nm, by axis, ε is −27 + 23i at 13° from a, −10 + 17i at 12° from c and −9.5 + 22i along b. Depending on the polarisation, the reflectance runs from 64 to 79%, a contrast of 15 points.", "Between 0.5 and 5 eV, a small sphere of it in water absorbs with its most prominent peak at 4.92 eV, where its cross-section for each volume is 173 μm² per μm³ and ε is −3.2 + 2.5i for the polarisation that absorbs most. The sphere's plasmon needs ε₁ near −3.5 and a small ε₂."]}, "run_times": {"this_property": ["r²SCAN single point with independent-particle optics (11 atoms, 360 k-points, 134 bands, k·p interpolation between the k-points): 83 s on 16 vCPUs (Intel Xeon)."]}}